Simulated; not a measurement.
{"formula": "Ba2In4Ga3Al", "space_group": "P-4m2", "property": "orbital make-up of the electronic states", "method": {"name": "r²SCAN, with Löwdin's projections of the states", "program": "our DFT code", "known_error": "In our tests on 61 crystals, our DFT code and VASP agreed within 0.05 eV on a centre and 1 point on a share nine times in ten, but another choice of orbitals often changes a share by 10 to 60% of itself, and typically moves a centre by 0.1 eV, or by 0.3 for an early metal's d and 0.7 for a metal's p."}, "notes": ["Our DFT code projects the states on free atoms' orbitals, made orthogonal by Löwdin's method, and our own script averages over energy, so counts and shares are approximate.", "A shell's centre is the mean energy of the middle 80% of its filled states, over all its element's atoms, and its marks are the means around their 10% and 90% points. Its count includes its share of the bonds, so a formally empty shell has one too.", "Energies are from the Fermi level, and states are counted down to −17 eV. A shell may have gaps between its marks, so its centre is a mean and needn't be a level. Weight in a distant band can pull a mark far out, and the centre too.", "Densities of states are of both spins, and are converged to about 5%, except beside narrow peaks and in dips. Those at the Fermi level are averaged over about 0.1 eV, so beside a steep edge they take in its tail.", "The rest of the states lies in shells that aren't named, such as most elements' outer s, or in no orbital, as between the atoms. Most metals' empty p shells aren't projected on, so their neighbours' counts and shares take in part of that weight.", "The empty d shell of Ba is projected on for the shares, and not for the counts.", "The d shell of Ba is wide enough to take in part of the neighbours' states, so its weight at the Fermi level can be too high.", "These states are calculated without spin–orbit coupling, which would split Ba 5p and In 5p."], "structure": {"cell": {"a": 4.786, "c": 11.494}, "sites": [["Ba", "2g", 0, 0.5, 0.2517], ["In", "1a", 0, 0, 0], ["In", "1b", 0.5, 0.5, 0], ["In", "2g", 0, 0.5, 0.6296], ["Ga", "1c", 0.5, 0.5, 0.5], ["Ga", "2g", 0, 0.5, 0.8658], ["Al", "1d", 0, 0, 0.5]], "relaxed_in": "r²SCAN", "starting_structure": "a calculated one from the Alexandria database"}, "values": {"filled_shells": {"Ba 5p": {"electrons_per_atom": 5.9, "centre_eV": -14.08, "lower_mark_eV": -14.2, "upper_mark_eV": -13.5}, "In 5s": {"electrons_per_atom": 1.1, "centre_eV": -5.89, "lower_mark_eV": -8.9, "upper_mark_eV": -2.3}, "In 5p": {"electrons_per_atom": 2.2, "centre_eV": -3.19, "lower_mark_eV": -8.3, "upper_mark_eV": -0.8}, "Ga 4s": {"electrons_per_atom": 1.2, "centre_eV": -6.39, "lower_mark_eV": -9.0, "upper_mark_eV": -2.5}, "Ga 4p": {"electrons_per_atom": 2.4, "centre_eV": -2.93, "lower_mark_eV": -7.6, "upper_mark_eV": -0.7}, "Al 3p": {"electrons_per_atom": 2.1, "centre_eV": -3.07, "lower_mark_eV": -8.3, "upper_mark_eV": -0.7}}, "states_at_the_fermi_level_per_eV_per_atom": 0.23, "mean_states_per_eV_per_atom_in_ranges_from_the_fermi_level": {"−1.5 to 0 eV": 0.38, "−0.3 to 0 eV": 0.24, "0 to 0.3 eV": 0.23, "0 to 1.5 eV": 0.42}, "shares_at_the_fermi_level_percent": {"In 5p": 31, "Ga 4p": 27, "Ba 5d": 16, "In 5s": 8, "Al 3p": 8, "Ga 4s": 4, "the rest": 6}, "states_at_the_fermi_level_per_eV_per_atom_of_its_element": {"Ba 5d": 0.18, "In 5s": 0.048, "In 5p": 0.18, "Ga 4s": 0.033, "Ga 4p": 0.21, "Al 3p": 0.17}}, "ground_state": {"method": "r²SCAN", "program": "our DFT code", "energy_above_hull_meV_per_atom": 34, "magnetic_order": "none"}, "notes_on_the_results": {"notes": ["Within 1.5 eV of the Fermi level the density of states, per eV and atom and averaged over about 0.1 eV, is highest (0.60) at +1.25 eV. Within 1.5 eV of the Fermi level it is lowest (0.20) at −0.05 eV."]}, "run_times": {"this_property": ["Our DFT code, r²SCAN single point with density of states, 2 runs (10 atoms, 192 k-points, 1,176-point k-mesh for the density of states): 37 to 39 s each on 16 vCPUs (AMD EPYC).", "Of these, the runs added for the analysis of the shells (methods run: r²SCAN) used 9.9 vCPU-minutes.", "Of these, the runs added for the analysis of the Fermi level (methods run: r²SCAN) used 10 vCPU-minutes.", "A calculation may also rest on runs that weren't added for it."]}}